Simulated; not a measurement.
{"material": "amorphous Pr₀.₇Ba₀.₃O₀.₈₂N₀.₃₅ on GaN", "family": "amorphous insulators on GaN and silicon carbide", "design": {"channel": "GaN", "host": "Pr", "guest": "Ba", "share": 0.3, "nitrogen": 0.3}, "what": "band alignment of amorphous Pr₀.₇Ba₀.₃O₀.₈₂N₀.₃₅ on GaN(0001)", "method": "The line-up is the mean of 10 stacks in r²SCAN, and the insulator's edges are the median of 6 vibrating cells in dielectric-dependent PBE0. All were quenched with the learned potential PET-MAD. The channel's edges are HSE06's, with spin–orbit coupling. The code is our DFT code, but for the channel's lattice and spin–orbit shift and the permittivity, which are VASP's. The interfaces are abrupt, with no interlayer. A stack has a gap if r²SCAN gives it over 0.3 eV at its one k-point. The others are averaged in, and the barriers are unsound if they are the majority. The optical permittivity is from r²SCAN in VASP.", "check_against_measurements": {"summary": "Barriers for holes were compared with 18 photoemission values from three groups, mostly of simple oxides on GaN. A change of insulator within one group's values was 0.63 eV off, against 1.03 eV for predicting no change, but among the metal oxides alone it was hardly better than predicting no change. Barriers for electrons failed the same check (1.6 eV off, no better than no change), and oxynitrides, the interface's own dipole and the other properties are unchecked.", "properties": {"barrier for holes": {"bar": "missed, with an error in a change of 0.63 eV, where 0.5 was allowed and predicting no change gives 1.03", "least_change_taken_as_resolved": "0.65 eV"}}, "failed": {"barrier for electrons": "an error in a change of 1.63 eV, against a bar of 0.50 and 1.60 for predicting no change"}}, "known_limit": "Against 12 measured cases on GaN and SiC, ten of this method's conduction edges were within about 0.8 eV, as often high as low. MgO's was about 3 eV too low, and that of an oxide of Al and Ti 1.5 eV too high. So a change in the barrier for electrons between insulators was no better than predicting none. Where our DFT code holds a lanthanide's 4f shell in the core, it uses pslibrary's PAW files with an added f projector. That projector was set by agreement with VASP, so a repeat in VASP isn't wholly independent.", "caveats": ["The learned potential treated Pr as La. DFT has Pr with its 4f shell in the core, so the edges leave out any 4f levels.", "By our own rule, a cell is partly crystallised if its cations' strongest Bragg peak is over half a perfect crystal's. Glassy ones have 0.15 to 0.4 of it, and some lie between.", "The hybrid's gaps of these glasses can miss those of real films by about 2 eV either way. Silica's is 9.9 eV against a measured 8.9 (Afanas'ev and Stesmans, 2000), and MgO's barriers on GaN are 2.3 eV for holes and 0.1 for electrons, against a measured 1.2 and 2.8 (Supardan and colleagues, 2019)."], "percent_of_stacks_with_a_gap": 70.0, "channel_gap_ev": 3.154, "values": {"electron_barrier_ev": 0.162, "hole_barrier_ev": -0.818, "insulator_gap_ev": 2.498, "density_g_cm3": 5.534, "optical_permittivity": 4.687}, "standard_errors_of_sampling": {"electron_barrier_ev": 0.124, "hole_barrier_ev": 0.133, "insulator_gap_ev": 0.106, "density_g_cm3": 0.103, "optical_permittivity": 0.126}, "partly_crystallised_but_counted_with_the_rest": {"stacks": "1 of 10", "cells_of_the_glass": "0 of 6"}, "definitions": "The barrier for holes is the channel's valence edge less the insulator's, and that for electrons is the insulator's conduction edge less the channel's. By our own rule, the glass's valence edge passes over one filled level for every 20 anions, which in oxides usually puts it 0.2 to 0.7 eV under the highest, and with nitrogen can put it further. Its conduction edge passes over up to as many empty levels that are spread over fewer than ten atoms.", "run_times": ["r²SCAN and HSE06 on the channel's crystal in our DFT code (4 atoms): 11 s on 16 vCPUs (Intel Xeon).", "melt, quench and vibrations of the glass with PET-MAD, 6 runs (87 atoms): 2,075 to 2,627 s each on 4 vCPUs (AMD EPYC).", "r²SCAN relaxation of the glass in our DFT code, 6 runs (87 atoms): 172 to 889 s each on 16 vCPUs (AMD EPYC).", "levels of the glass in our DFT code, once with HSE06 and twice with dielectric-dependent PBE0, 6 runs (87 atoms): 322 to 869 s each on 16 vCPUs (AMD EPYC, Intel Xeon).", "melt and quench of the insulator on the channel with PET-MAD, 10 runs (278 atoms): 1,157 to 2,460 s each on 16 vCPUs (AMD EPYC).", "r²SCAN relaxation of the stack in our DFT code, 10 runs (368 atoms): 766 to 3,175 s each on 16 vCPUs (AMD EPYC, Intel Xeon)."]}